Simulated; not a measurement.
{"material": "amorphous SiO₂/largely crystalline HfO₂ with an oxide layer of 50% Nd and 50% Sc, at 3.6×10¹⁴ cations/cm²", "family": "thinner and thicker dipole layers between amorphous silica and largely crystalline hafnia", "design": {"dopant": "Sc", "codopant": "Nd", "share": 50, "cations": 4}, "added_cations_1e14_per_cm2": {"Nd": 1.81, "Sc": 1.81}, "method": "Learned potentials made this structure. NEP89 quenched the two films, and PET-MAD relaxed them, and then, with every mass set to 25 u, melted the middle of the stack at 5000 K, held it at 3200 K for 4.5 ps, cooled it to 1400 K in 9 ps and then to 100 K, and relaxed it. r²SCAN in our DFT code at 500 eV (PAW, Γ point, dipole correction) then relaxed it for up to 12 steps, towards 0.12 eV/Å. Atoms tagged 0 stayed where the potentials put them, and those tagged 2 moved as one body. The undoped stacks' and crystalline oxides' values were calculated beforehand in our DFT code, with the same PAW files. A threshold shift is the vacuum step of a blank, which is the same stack with a layer of HfO₂, less this stack's. The learned potential is poor for open 4f shells, so it melted La in place of Nd, and only the DFT relaxation tells the two apart. There Nd is trivalent, with its 4f electrons held in the core, so their levels are left out of the gap. The blank's layer has as many cations as this one. What HSE06 adds to the blank is taken from a blank with eight. No cell was tested for whether bonds still join the silica to the hafnia.", "check_against_measurements": "At this dose the method failed its check. With La, Al and Y, mean shifts from the blank were 0.165 V off, where predicting no shift gives 0.166, though the three came out in the measured order. From the stack with no layer, which wasn't the check's zero, they were 0.05 V off. The measured values were interpolated or scaled from other doses, and the other elements and quantities are unchecked at this one. No measured shift was compared for Nd. Measured with Sc alone, in other stacks: −0.05 V for a whole film of its oxide, with fixed charge taken out (Adachi et al., ECS Transactions 11(4), 157, 2007).", "limits": "There is no silicon channel, gate metal or fixed charge, and the layer was put at the interface by hand. The potentials have no explicit long-range electrostatics. PET-MAD's energies favour large dipoles more than r²SCAN's do, so it probably exaggerates differences between layers. The slab's free faces can set its gap. The melt's height is fixed by an assumed volume for each oxide, which the added thickness mostly repeats.", "note": "This is one small glass. Its step scatters from glass to glass by 0.6 to 1.2 V, depending on the layer, so only the mean of many is a prediction. A state's shares are as our DFT code divides it among the atoms, and another division would give other shares.", "caution": "Some of these results are doubtful; see the notes after them.", "zero_of_the_shifts": "The blank only adds HfO₂ to HfO₂, which should shift nothing, yet its vacuum step lies 0.21 ± 0.05 V from that of the stack with no layer, for an unknown cause. So the zero of these shifts is unsure by about that much, and those from the blank were mostly more negative than the measured ones.", "threshold_shift_of_all_cells_V": {"mean": -0.239, "standard_error": 0.07, "cells": 127, "mean_from_the_stack_with_no_layer": -0.028}, "r2SCAN": {"vacuum_step_hafnia_less_silica_eV": -1.616, "slab_gap_eV": 3.887, "highest_filled_state_shares": {"O": 0.94, "Si": 0.04, "Hf": 0.0, "Sc": 0.0, "Nd": 0.01}, "lowest_empty_state_shares": {"O": 0.39, "Si": 0.0, "Hf": 0.41, "Sc": 0.19, "Nd": 0.0}, "threshold_shift_V": 0.497, "largest_force_left_eV_per_angstrom": 1.129, "dopants": {"Nd": {"effective_coordination_number": 6.04, "oxygen_bond_angstrom": 2.406, "share_of_its_oxygens_on_Si": 0.25, "share_of_its_oxygens_on_Hf": 0.67}, "Sc": {"effective_coordination_number": 4.89, "oxygen_bond_angstrom": 2.063, "share_of_its_oxygens_on_Si": 0.22, "share_of_its_oxygens_on_Hf": 0.67}}, "Si_O_Si_bridges": 44, "oxygens_on_one_Si": 8, "O_O_bonds": 0}, "HSE06_on_that_structure": {"vacuum_step_hafnia_less_silica_eV": -1.686, "slab_gap_eV": 5.079}, "structure_from_the_learned_potentials": {"cell_angstrom": [10.5, 10.5, 28.0], "elements": "O O O O Si O O Si O O O Si O O Si O O Si O O O O O O O O O O Si O Si O Si O O Si O Si O O O O Si O Si O O Si O O Si Si Si O O Si O O O O O Si Si O Si Si O Si Si Si O O O O O O O O O O O Hf Hf O Hf Hf O O O O O O O O O O O O O Hf O Hf O Hf O O O Hf O O O O Hf O O O O O Hf O Hf O Hf Hf Hf Hf Hf Hf Hf Hf O O O Hf Hf O O Hf O O O Hf O Hf Sc O Nd O Sc O Nd O O O", "tags": "1011110101001111001100110100100110001000100101010101011100000001010010011121111122212121112221212222221212111222111122121121111121221222222211121111111111", "positions_angstrom": [[1.022, 1.793, 10.059], [8.316, 8.392, 5.539], [5.85, 10.01, 14.943], [1.974, 0.735, 12.273], [1.569, 2.137, 11.549], [9.398, 4.902, 12.454], [6.318, 6.711, 5.36], [4.138, 3.611, 10.621], [1.421, 1.264, 5.614], [6.38, 0.792, 10.499], [6.534, 1.057, 6.039], [5.37, 5.598, 6.052], [4.049, 10.012, 10.249], [5.095, 3.968, 11.829], [8.925, 9.195, 11.514], [0.259, 2.772, 12.281], [9.181, 1.003, 5.68], [1.27, 0.757, 8.911], [7.985, 10.264, 12.264], [8.182, 2.404, 11.79], [0.269, 9.429, 5.815], [5.67, 9.144, 5.847], [9.066, 7.726, 12.226], [3.33, 7.532, 9.213], [2.613, 5.385, 7.655], [7.084, 5.992, 12.011], [7.86, 4.992, 8.216], [8.038, 2.604, 7.397], [5.927, 8.577, 15.581], [3.978, 0.631, 5.815], [2.709, 4.539, 6.271], [9.124, 6.188, 10.149], [2.866, 8.91, 10.013], [3.137, 3.019, 6.568], [5.168, 0.045, 8.112], [8.206, 8.943, 8.439], [1.564, 9.701, 9.395], [0.126, 0.5, 6.198], [1.202, 4.577, 5.678], [2.591, 0.856, 7.984], [2.682, 3.266, 11.347], [9.595, 8.329, 7.86], [6.825, 8.054, 6.121], [5.619, 7.199, 14.885], [2.78, 1.459, 6.483], [4.094, 4.942, 9.634], [8.992, 4.563, 5.877], [8.584, 6.27, 11.684], [10.44, 6.802, 5.886], [4.429, 2.23, 9.722], [10.389, 5.257, 6.359], [1.354, 9.709, 12.288], [3.793, 6.082, 8.496], [10.413, 9.819, 11.55], [9.518, 3.694, 10.037], [7.132, 1.126, 11.921], [3.939, 5.173, 5.383], [8.042, 10.459, 7.874], [7.034, 8.044, 7.75], [0.086, 0.824, 7.81], [4.993, 6.322, 7.452], [9.786, 8.22, 6.245], [7.77, 4.099, 6.867], [8.294, 8.968, 10.034], [9.235, 4.966, 9.086], [5.002, 0.688, 9.629], [6.305, 4.276, 6.208], [5.329, 0.082, 6.489], [9.42, 3.386, 11.618], [7.97, 1.132, 6.762], [10.423, 5.112, 7.994], [2.326, 8.621, 11.542], [2.013, 1.389, 16.843], [7.353, 5.258, 16.924], [5.701, 6.963, 22.586], [1.828, 6.818, 18.377], [1.788, 3.58, 18.276], [7.101, 3.409, 18.595], [2.089, 8.883, 16.85], [4.577, 10.411, 19.0], [8.464, 1.711, 20.823], [1.744, 8.708, 22.212], [4.33, 10.46, 21.113], [1.874, 10.442, 18.893], [9.578, 3.462, 21.113], [5.869, 5.128, 18.462], [5.742, 5.206, 20.63], [7.287, 8.528, 16.618], [4.664, 1.388, 16.861], [9.8, 6.982, 18.885], [8.143, 6.958, 22.638], [2.891, 10.459, 22.636], [3.215, 5.21, 20.824], [9.806, 3.474, 18.976], [0.45, 6.961, 22.584], [1.248, 3.963, 14.904], [5.701, 3.459, 22.587], [0.493, 8.708, 20.627], [2.892, 3.459, 22.64], [1.743, 5.209, 22.212], [8.142, 10.459, 22.636], [6.996, 8.708, 22.213], [9.844, 10.359, 18.942], [1.744, 1.707, 22.212], [8.604, 3.64, 15.089], [0.492, 5.21, 20.626], [9.789, 1.696, 17.091], [0.704, 8.765, 18.546], [4.575, 7.058, 18.964], [3.214, 1.71, 20.823], [8.466, 8.708, 20.823], [8.463, 5.21, 20.822], [10.085, 4.802, 14.645], [7.099, 10.415, 18.622], [4.739, 8.704, 16.897], [9.742, 6.798, 15.068], [8.142, 3.461, 22.64], [5.742, 1.701, 20.63], [0.82, 8.039, 15.329], [0.491, 1.7, 20.628], [3.405, 7.028, 17.116], [7.28, 1.669, 16.715], [6.994, 1.707, 22.214], [6.042, 8.668, 18.604], [3.28, 10.486, 17.414], [0.627, 5.126, 18.574], [0.754, 1.753, 18.448], [8.521, 3.374, 17.125], [4.329, 3.46, 21.116], [5.908, 1.731, 18.466], [2.892, 6.959, 22.637], [5.742, 8.707, 20.63], [7.14, 6.988, 18.696], [9.58, 10.46, 21.111], [6.994, 5.209, 22.214], [3.214, 8.709, 20.823], [0.451, 3.461, 22.582], [4.33, 6.961, 21.113], [5.702, 10.46, 22.586], [0.45, 10.46, 22.584], [4.418, 5.337, 17.026], [8.568, 6.854, 17.189], [4.666, 3.413, 18.969], [9.58, 6.96, 21.111], [8.599, 0.026, 17.311], [5.015, 3.291, 14.947], [3.1, 3.426, 16.158], [2.215, 6.661, 15.528], [5.957, 1.53, 15.064], [1.149, 9.198, 13.813], [5.846, 5.006, 13.629], [9.976, 8.729, 16.864], [9.944, 5.101, 16.919], [6.226, 1.541, 13.142]]}, "structure_after_r2SCAN": {"cell_angstrom": [10.5, 10.5, 28.0], "elements": "O O O O Si O O Si O O O Si O O Si O O Si O O O O O O O O O O Si O Si O Si O O Si O Si O O O O Si O Si O O Si O O Si Si Si O O Si O O O O O Si Si O Si Si O Si Si Si O O O O O O O O O O O Hf Hf O Hf Hf O O O O O O O O O O O O O Hf O Hf O Hf O O O Hf O O O O Hf O O O O O Hf O Hf O Hf Hf Hf Hf Hf Hf Hf Hf O O O Hf Hf O O Hf O O O Hf O Hf Sc O Nd O Sc O Nd O O O", "tags": "1011110101001111001100110100100110001000100101010101011100000001010010011121111122212121112221212222221212111222111122121121111121221222222211121111111111", "positions_angstrom": [[1.067, 1.823, 10.048], [8.316, 8.392, 5.539], [4.667, 9.396, 14.041], [1.9, 0.722, 12.259], [1.641, 2.162, 11.525], [9.235, 4.773, 12.332], [6.318, 6.711, 5.36], [4.244, 3.525, 10.492], [1.421, 1.264, 5.614], [6.422, 0.691, 10.452], [6.534, 1.057, 6.039], [5.37, 5.598, 6.052], [4.055, 9.983, 10.265], [5.383, 3.725, 11.539], [8.918, 9.095, 11.464], [0.368, 2.893, 12.264], [9.181, 1.003, 5.68], [1.27, 0.757, 8.911], [7.972, 10.091, 12.289], [8.378, 2.122, 11.673], [0.269, 9.429, 5.815], [5.67, 9.144, 5.847], [9.115, 7.64, 12.324], [3.321, 7.514, 9.23], [2.613, 5.385, 7.655], [6.964, 5.987, 12.246], [7.86, 4.992, 8.216], [8.038, 2.604, 7.397], [4.73, 8.02, 14.813], [3.978, 0.631, 5.815], [2.709, 4.539, 6.271], [8.982, 6.147, 10.195], [2.862, 8.896, 10.018], [3.137, 3.019, 6.568], [5.168, 0.045, 8.112], [8.206, 8.943, 8.439], [1.584, 9.702, 9.375], [0.126, 0.5, 6.198], [1.202, 4.577, 5.678], [2.591, 0.856, 7.984], [2.832, 3.211, 11.345], [9.595, 8.329, 7.86], [6.825, 8.054, 6.121], [4.358, 6.58, 14.27], [2.78, 1.459, 6.483], [4.1, 4.902, 9.592], [8.992, 4.563, 5.877], [8.404, 6.177, 11.733], [10.44, 6.802, 5.886], [4.429, 2.15, 9.592], [10.389, 5.257, 6.359], [1.236, 9.71, 12.191], [3.793, 6.082, 8.496], [10.358, 9.786, 11.303], [9.559, 3.662, 9.973], [7.196, 0.991, 11.861], [3.939, 5.173, 5.383], [8.042, 10.459, 7.874], [7.034, 8.044, 7.75], [0.086, 0.824, 7.81], [4.993, 6.322, 7.452], [9.786, 8.22, 6.245], [7.77, 4.099, 6.867], [8.224, 8.827, 10.038], [9.235, 4.966, 9.086], [5.023, 0.63, 9.619], [6.305, 4.276, 6.208], [5.329, 0.082, 6.489], [9.457, 3.289, 11.529], [7.97, 1.132, 6.762], [10.423, 5.112, 7.994], [2.277, 8.631, 11.535], [0.944, 0.814, 16.162], [6.16, 4.801, 16.121], [4.588, 6.379, 21.819], [0.759, 6.13, 17.466], [0.811, 2.78, 18.052], [6.01, 2.903, 17.86], [0.904, 8.265, 16.136], [3.469, 9.798, 18.257], [7.351, 1.127, 20.057], [0.631, 8.124, 21.445], [3.217, 9.876, 20.346], [0.778, 9.81, 18.189], [8.464, 2.877, 20.346], [4.784, 4.653, 17.694], [4.629, 4.622, 19.863], [6.059, 7.982, 15.877], [3.63, 0.695, 16.168], [8.732, 6.558, 18.176], [7.03, 6.373, 21.871], [1.778, 9.875, 21.87], [2.102, 4.626, 20.058], [8.727, 2.826, 18.203], [-0.663, 6.377, 21.817], [0.338, 3.893, 15.788], [4.588, 2.875, 21.821], [-0.62, 8.123, 19.86], [1.778, 2.875, 21.873], [0.63, 4.625, 21.445], [7.029, 9.874, 21.87], [5.883, 8.124, 21.447], [8.744, 9.82, 18.205], [0.631, 1.123, 21.446], [7.792, 3.404, 14.48], [-0.621, 4.626, 19.859], [8.691, 1.126, 16.312], [-0.449, 8.166, 17.79], [3.45, 6.51, 18.146], [2.101, 1.126, 20.057], [7.353, 8.124, 20.056], [7.35, 4.626, 20.055], [9.392, 4.546, 14.517], [5.995, 9.831, 17.894], [3.526, 8.169, 16.087], [8.585, 6.367, 14.607], [7.029, 2.877, 21.873], [4.629, 1.117, 19.863], [-0.377, 7.798, 14.483], [-0.622, 1.116, 19.861], [2.222, 6.434, 16.093], [6.19, 1.134, 16.016], [5.881, 1.123, 21.447], [4.857, 8.099, 17.831], [2.133, 9.853, 16.688], [-0.27, 4.406, 17.792], [-0.353, 1.103, 17.748], [7.477, 2.805, 16.46], [3.216, 2.876, 20.35], [4.883, 1.128, 17.739], [1.778, 6.375, 21.871], [4.629, 8.123, 19.863], [6.022, 6.442, 18.022], [8.467, 9.876, 20.344], [5.881, 4.625, 21.448], [2.101, 8.125, 20.056], [-0.662, 2.877, 21.815], [3.216, 6.377, 20.346], [4.589, 9.876, 21.819], [-0.663, 9.875, 21.817], [3.336, 4.836, 16.254], [7.445, 6.381, 16.552], [3.562, 2.819, 18.087], [8.467, 6.376, 20.344], [7.498, -0.516, 16.564], [4.066, 2.725, 14.325], [2.403, 2.717, 15.99], [0.82, 6.273, 14.54], [4.892, 0.931, 14.382], [0.743, 9.228, 13.633], [5.539, 4.493, 13.609], [8.814, 8.35, 16.103], [8.628, 4.681, 16.514], [6.262, 1.4, 13.059]]}, "notes_on_the_results": {"known_limit": "Where our DFT code holds a lanthanide's 4f shell in the core, it uses pslibrary's PAW files with an added f projector. That projector was set by agreement with VASP, so a repeat in VASP isn't wholly independent. "}, "run_times": ["melt and quench of 2 cells with the learned potential PET-MAD, 64 runs (154 atoms): 2,997 to 4,966 s each on 4 vCPUs (AMD EPYC, Intel Xeon).", "r²SCAN relaxation in our DFT code, 128 runs (154 atoms): 98 to 805 s each on 16 vCPUs (AMD EPYC, Intel Xeon).", "HSE06 single point in our DFT code, 4 runs (154 atoms): 372 to 585 s each on 16 vCPUs (AMD EPYC)."]}